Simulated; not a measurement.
{"formula": "Sr4YTe5", "space_group": "I4/m", "property": "plasma frequency and Fermi velocity", "method": {"name": "r²SCAN+rVV10", "program": "The DFT code and BoltzTraP2 26.3.1", "known_error": "In our tests on 28 metals, its plasma frequencies missed the measured ones by 13% in the median and were mostly too high, most of all in the magnets Fe and FeSn, at 1.7 and 2.6 times the measured."}, "notes": ["BoltzTraP2 interpolated the bands from 644 irreducible k-points. The sums over the Fermi surface are at 300 K, without spin–orbit coupling. The plasma frequency is Drude's, unscreened. All electrons are taken to have one mean free path λ, which isn't calculated. Correlations that make electrons heavier are left out."], "structure": {"cell": {"a": 10.327, "c": 6.536}, "sites": [["Sr", "8h", 0.1992, 0.4046, 0], ["Y", "2a", 0, 0, 0], ["Te", "2b", 0, 0, 0.5], ["Te", "8h", 0.0967, 0.7125, 0]], "relaxed_in": "r²SCAN+rVV10", "starting_structure": "a calculated one from the Alexandria database"}, "values": {"plasma_frequency_eV": 2.41, "rms_fermi_velocity_1e5_m_per_s": 5.11, "resistivity_times_mean_free_path_1e-16_ohm_m2": 44.7, "lowest_plasma_frequency_eV": 2.26, "highest_plasma_frequency_eV": 2.68, "resistivity_times_mean_free_path_along_best_axis_1e-16_ohm_m2": 37.5, "resistivity_times_mean_free_path_along_worst_axis_1e-16_ohm_m2": 49.5}, "ground_state": {"method": "r²SCAN+rVV10", "program": "dft", "energy_above_hull_meV_per_atom": 40, "magnetic_order": "none"}, "notes_on_the_results": {"notes": ["The plasma frequency is 2.26 eV in the ab plane and 2.68 along c, with a root mean square of 2.41. On their own k-mesh, these sums have 0.30 states per eV and atom at the Fermi level.", "The resistivity times λ is 49.5 × 10⁻¹⁶ Ω m² in the ab plane and 37.5 along c, with a harmonic mean of 44.7."]}, "run_times": {"this_property": ["r²SCAN+rVV10 single point with band energies, 7 runs (10 atoms, 160 k-points): from 11 s (bands at 42 k-points) to 36 s (bands at 644 k-points) on 16 vCPUs (AMD EPYC), summing to 2.6 min.", "BoltzTraP2, band interpolation and Boltzmann transport, 4 runs (10 atoms, 3 bands): from 2 s (42 irreducible k-points) to 3 s (644 irreducible k-points) on 4 vCPUs (Intel Xeon), summing to 9 s.", "Together these used 42 vCPU-minutes."]}}